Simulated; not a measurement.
{"formula": "Ag2Au5Ge2", "space_group": "P-1", "property": "plasma frequency and Fermi velocity", "method": {"name": "r²SCAN", "program": "The DFT code and BoltzTraP2 26.3.1", "known_error": "In our tests on 28 metals, its plasma frequencies missed the measured ones by 13% in the median and were mostly too high, most of all in the magnets Fe and FeSn, at 1.7 and 2.6 times the measured."}, "notes": ["BoltzTraP2 interpolated the bands from 4831 irreducible k-points. The sums over the Fermi surface are at 300 K, without spin–orbit coupling. The plasma frequency is Drude's, unscreened. All electrons are taken to have one mean free path λ, which isn't calculated. Correlations that make electrons heavier are left out."], "caution": "The crystal's structure or ground state is in some doubt; see the notes after the results.", "values": {"plasma_frequency_eV": 4.58, "rms_fermi_velocity_1e5_m_per_s": 8.28, "resistivity_times_mean_free_path_1e-16_ohm_m2": 21.0, "lowest_plasma_frequency_eV": 3.5, "highest_plasma_frequency_eV": 5.19, "resistivity_times_mean_free_path_along_best_axis_1e-16_ohm_m2": 16.5, "resistivity_times_mean_free_path_along_worst_axis_1e-16_ohm_m2": 33.5}, "structure": {"cell": {"a": 4.733, "b": 5.277, "c": 7.455, "alpha": 72.2, "beta": 88.5, "gamma": 68.5}, "sites": [["Ag", "2i", 0.1395, 0.795, 0.6818], ["Au", "1a", 0, 0, 0], ["Au", "2i", 0.2232, 0.5707, 0.3745], ["Au", "2i", 0.3116, 0.3429, 0.0655], ["Ge", "2i", 0.3762, 0.1889, 0.7394]], "relaxed_in": "r²SCAN", "starting_structure": "a calculated one from the Alexandria database"}, "ground_state": {"method": "r²SCAN", "program": "dft", "energy_above_hull_meV_per_atom": 122, "magnetic_order": "none"}, "notes_on_the_results": {"notes": ["The plasma frequency is 5.19 eV at 19° from a, 4.87 at 19° from [1−11] and 3.50 at 7° from [1−1−1], with a root mean square of 4.58. On their own k-mesh, these sums have 0.21 states per eV and atom at the Fermi level.", "The resistivity times λ is 16.5 × 10⁻¹⁶ Ω m² at 16° from a, 19.2 at 22° from [1−11] and 33.5 at 8° from [1−1−1], with a harmonic mean of 21.0.", "The remaining notes are on the crystal's structure and ground state.", "Started from a learned potential's guess instead, DFT relaxes the crystal into another form, with space group P-1 and 18.39 Å³ per atom, which is 12 meV per atom lower, and which the energy above the hull doesn't count."]}, "run_times": {"this_property": ["r²SCAN single point with band energies, 12 runs (9 atoms, 315 k-points): from 12 s (bands at 320 k-points) to 38 s (bands at 881 k-points) on 16 vCPUs, summing to 4.2 min.", "BoltzTraP2, band interpolation and Boltzmann transport, 3 runs (9 atoms, 5 bands): from 11 s (244 irreducible k-points) to 25 s (1,762 irreducible k-points) on 4 vCPUs (AMD EPYC), summing to 48 s.", "BoltzTraP2, band interpolation and Boltzmann transport (9 atoms, 5 bands, 4,831 irreducible k-points): 53 s on 32 vCPUs (Intel Xeon).", "Together these used 99 vCPU-minutes."]}}